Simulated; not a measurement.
{"series": "Ions by the loss of OH from M(OH)(Me-amd)2, in the gas", "what_changes": "the central atom, M", "about": "These values are gathered from the members' own records, and the series may have further members that aren't given here. A pair of members is compared in the methods that have both. The methods disagree on it if two put it in opposite orders, each by more than any stated margin, and it's otherwise too close to tell if one is within that margin. Signs are counted likewise. A percentage is null where the mean size is within the margin. Agreement between methods doesn't show that they're right.", "quantities": [{"quantity": "the threshold at 0 K of dissociative attachment, with the electron on what is lost, in eV", "methods_and_checks": ["A threshold is the least energy that an electron has to bring for the parts at rest, with no barrier or resonance calculated, and a negative one means that the step gives out energy. Single points in PySCF, in a triple-zeta basis with diffuse functions (quadruple zeta for CCSD(T)), on ωB97X-D3(BJ) structures, with a shared spin–orbit shift and, unless the value is vertical, zero-point energy. A member may never have been made. Each ion has the lowest form that any start reached. Other isomers weren't searched for, and may lie lower. Thresholds of attachment aren't checked against measurements."], "members": [{"member": "e⁻ + Al(OH)(Me-amd)2 → Al(Me-amd)2 + OH⁻", "ωB97M-V": 4.08, "PBE0-D3(BJ)": 3.84, "r²SCAN-D4": 3.82, "B2GP-PLYP-D3(BJ)": 3.93}, {"member": "e⁻ + Ga(OH)(Me-amd)2 → Ga(Me-amd)2 + OH⁻", "ωB97M-V": 2.9, "PBE0-D3(BJ)": 2.87, "r²SCAN-D4": 2.81, "B2GP-PLYP-D3(BJ)": 2.9}, {"member": "e⁻ + In(OH)(Me-amd)2 → In(Me-amd)2 + OH⁻", "ωB97M-V": 2.24, "PBE0-D3(BJ)": 2.2, "r²SCAN-D4": 2.15, "B2GP-PLYP-D3(BJ)": 2.19}], "agreement": {"margin": 0.05, "all methods": {"on_each_member's_sign": {"agree": 3, "disagree": 0}, "on_each_pair's_order": {"agree": 3, "disagree": 0}}, "PBE0-D3(BJ) against ωB97M-V": {"on_each_member's_sign": {"agree": 3, "disagree": 0}, "on_each_pair's_order": {"agree": 3, "disagree": 0}, "mean_difference": -0.103, "mean_absolute_difference_as_percent_of_the_mean_size": 3.4, "mean_absolute_difference_in_changes_between_members_as_percent_of_their_mean_size": 11.4}, "r²SCAN-D4 against ωB97M-V": {"on_each_member's_sign": {"agree": 3, "disagree": 0}, "on_each_pair's_order": {"agree": 3, "disagree": 0}, "mean_difference": -0.147, "mean_absolute_difference_as_percent_of_the_mean_size": 4.8, "mean_absolute_difference_in_changes_between_members_as_percent_of_their_mean_size": 9.2}, "B2GP-PLYP-D3(BJ) against ωB97M-V": {"on_each_member's_sign": {"agree": 3, "disagree": 0}, "on_each_pair's_order": {"agree": 3, "disagree": 0}, "mean_difference": -0.0667, "mean_absolute_difference_as_percent_of_the_mean_size": 2.2, "mean_absolute_difference_in_changes_between_members_as_percent_of_their_mean_size": 8.2}}}, {"quantity": "the threshold at 0 K of dissociative ionisation, in eV", "methods_and_checks": ["A threshold is the least energy that an electron has to bring for the parts at rest, with no barrier or resonance calculated, and a negative one means that the step gives out energy. Single points in PySCF, in a triple-zeta basis with diffuse functions (quadruple zeta for CCSD(T)), on ωB97X-D3(BJ) structures, with a shared spin–orbit shift and, unless the value is vertical, zero-point energy. A member may never have been made. Each ion has the lowest form that any start reached. Other isomers weren't searched for, and may lie lower. The check that follows covers only the members that are marked as within it. On 16 measured thresholds of dissociative ionisation (of halomethanes, three hydrides and three carbonyls), ωB97M-V is off by a mean of 0.25 eV (2.1%), which passes the limit of 3% that was set beforehand, as do its trends."], "members": [{"member": "e⁻ + Al(OH)(Me-amd)2 → Al(Me-amd)2⁺ + OH + 2 e⁻", "ωB97M-V": 9.21, "PBE0-D3(BJ)": 9.09, "r²SCAN-D4": 9.19, "B2GP-PLYP-D3(BJ)": 9.19}, {"member": "e⁻ + Ga(OH)(Me-amd)2 → Ga(Me-amd)2⁺ + OH + 2 e⁻", "ωB97M-V": 8.73, "PBE0-D3(BJ)": 8.6, "r²SCAN-D4": 8.73, "B2GP-PLYP-D3(BJ)": 8.73}, {"member": "e⁻ + In(OH)(Me-amd)2 → In(Me-amd)2⁺ + OH + 2 e⁻", "ωB97M-V": 8.74, "PBE0-D3(BJ)": 8.59, "r²SCAN-D4": 8.72, "B2GP-PLYP-D3(BJ)": 8.7}], "agreement": {"margin": 0.05, "all methods": {"on_each_member's_sign": {"agree": 3, "disagree": 0}, "on_each_pair's_order": {"agree": 2, "disagree": 0, "too_close_to_tell": 1}}, "PBE0-D3(BJ) against ωB97M-V": {"on_each_member's_sign": {"agree": 3, "disagree": 0}, "on_each_pair's_order": {"agree": 2, "disagree": 0, "too_close_to_tell": 1}, "mean_difference": -0.133, "mean_absolute_difference_as_percent_of_the_mean_size": 1.5, "mean_absolute_difference_in_changes_between_members_as_percent_of_their_mean_size": 6.2}, "r²SCAN-D4 against ωB97M-V": {"on_each_member's_sign": {"agree": 3, "disagree": 0}, "on_each_pair's_order": {"agree": 2, "disagree": 0, "too_close_to_tell": 1}, "mean_difference": -0.0133, "mean_absolute_difference_as_percent_of_the_mean_size": 0.1, "mean_absolute_difference_in_changes_between_members_as_percent_of_their_mean_size": 4.2}, "B2GP-PLYP-D3(BJ) against ωB97M-V": {"on_each_member's_sign": {"agree": 3, "disagree": 0}, "on_each_pair's_order": {"agree": 2, "disagree": 0, "too_close_to_tell": 1}, "mean_difference": -0.02, "mean_absolute_difference_as_percent_of_the_mean_size": 0.2, "mean_absolute_difference_in_changes_between_members_as_percent_of_their_mean_size": 8.3}}}, {"quantity": "the threshold at 0 K of dissociative attachment, with the electron on what remains, in eV", "methods_and_checks": ["A threshold is the least energy that an electron has to bring for the parts at rest, with no barrier or resonance calculated, and a negative one means that the step gives out energy. Single points in PySCF, in a triple-zeta basis with diffuse functions (quadruple zeta for CCSD(T)), on ωB97X-D3(BJ) structures, with a shared spin–orbit shift and, unless the value is vertical, zero-point energy. A member may never have been made. Each ion has the lowest form that any start reached. Other isomers weren't searched for, and may lie lower. Thresholds of attachment aren't checked against measurements."], "members": [{"member": "e⁻ + Al(OH)(Me-amd)2 → Al(Me-amd)2⁻ (rearranged) + OH", "note": "Al(Me-amd)2⁻ has 1 stretched or broken Al–N bond (4.18 Å). So this value isn't comparable with an intact ion's.", "ωB97M-V": 5.36, "PBE0-D3(BJ)": 5.24, "r²SCAN-D4": 5.28, "B2GP-PLYP-D3(BJ)": 5.42}, {"member": "e⁻ + Ga(OH)(Me-amd)2 → Ga(Me-amd)2⁻ (rearranged) + OH", "note": "Ga(Me-amd)2⁻ has 1 stretched or broken Ga–N bond (4.26 Å). So this value isn't comparable with an intact ion's.", "ωB97M-V": 3.24, "PBE0-D3(BJ)": 3.27, "r²SCAN-D4": 3.21, "B2GP-PLYP-D3(BJ)": 3.4}, {"member": "e⁻ + In(OH)(Me-amd)2 → In(Me-amd)2⁻ + OH", "ωB97M-V": 2.53, "PBE0-D3(BJ)": 2.48, "r²SCAN-D4": 2.43, "B2GP-PLYP-D3(BJ)": 2.52}], "agreement": {"margin": 0.05, "all methods": {"on_each_member's_sign": {"agree": 3, "disagree": 0}, "on_each_pair's_order": {"agree": 3, "disagree": 0}}, "PBE0-D3(BJ) against ωB97M-V": {"on_each_member's_sign": {"agree": 3, "disagree": 0}, "on_each_pair's_order": {"agree": 3, "disagree": 0}, "mean_difference": -0.0467, "mean_absolute_difference_as_percent_of_the_mean_size": 1.8, "mean_absolute_difference_in_changes_between_members_as_percent_of_their_mean_size": 5.3}, "r²SCAN-D4 against ωB97M-V": {"on_each_member's_sign": {"agree": 3, "disagree": 0}, "on_each_pair's_order": {"agree": 3, "disagree": 0}, "mean_difference": -0.07, "mean_absolute_difference_as_percent_of_the_mean_size": 1.9, "mean_absolute_difference_in_changes_between_members_as_percent_of_their_mean_size": 2.5}, "B2GP-PLYP-D3(BJ) against ωB97M-V": {"on_each_member's_sign": {"agree": 3, "disagree": 0}, "on_each_pair's_order": {"agree": 3, "disagree": 0}, "mean_difference": 0.07, "mean_absolute_difference_as_percent_of_the_mean_size": 2.1, "mean_absolute_difference_in_changes_between_members_as_percent_of_their_mean_size": 6.0}}}]}